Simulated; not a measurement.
{"formula": "Cs5ReO6", "space_group": "C2/m", "property": "Bader charges", "method": {"name": "r²SCAN, with Bader's analysis of the density", "program": "our DFT code", "known_error": "In our tests on over 100 crystals, our DFT code's and VASP's mean charges of an element differed by 0.01 e in the median, and by about 0.3 e at most, in perchlorates, where our DFT code's match a calculation with all the electrons."}, "notes": ["A Bader charge is not an oxidation state: in a salt it's usually smaller, and in an alloy it also counts how the atoms share the space.", "Our own script averages the atoms' charges, and gives any maximum of the density on a bond between two like atoms of a non-metal or metalloid to those atoms.", "The values leave out spin–orbit coupling.", "The remaining notes are on the crystal's structure and ground state.", "The gap in r²SCAN is typically 20 to 30% too narrow, by our tests."], "structure": {"cell": {"a": 6.94, "b": 12.063, "c": 6.686, "beta": 109.79}, "sites": [["Cs", "2a", 0, 0, 0], ["Cs", "4g", 0, 0.3375, 0], ["Cs", "4h", 0, 0.1675, 0.5], ["Re", "2d", 0, 0.5, 0.5], ["O", "4i", 0.3358, 0, 0.6783], ["O", "8j", 0.1696, 0.3891, 0.6737]], "relaxed_in": "r²SCAN", "starting_structure": "a calculated one, made by putting other elements into a structure from the Materials Project or the Crystallography Open Database and relaxing it with the learned potential PET-OMat"}, "values": {"mean_charges_e": {"Cs": 0.84, "Re": 3.06, "O": -1.21}, "mean_basin_volumes_Å3": {"Cs": 32.8, "Re": 8.9, "O": 15.1}}, "ground_state": {"method": "r²SCAN", "program": "our DFT code", "energy_above_hull_meV_per_atom": 0, "magnetic_order": "none"}, "run_times": {"this_property": ["Our DFT code, r²SCAN single point with Bader charges (12 atoms, 135 k-points): 41 s on 4 vCPUs (Intel Xeon)."]}}